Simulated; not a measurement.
{"what": "The passage of one Fe atom through monolayer 1H-MoTe₂ with O in place of one Te of the upper face.", "series": ["Metals through monolayer 1H-MoTe₂ with O in place of one Te of the upper face (the metal changes)", "Fe through openings in monolayer 1H-MoTe₂ (the opening changes)", "Fe through sheets with O in place of one chalcogen of the upper face (the sheet changes)"], "method": "Plane-wave PAW DFT in our DFT code, with a smooth cutoff about 540 eV, Gaussian smearing of 0.01 eV, a dipole correction and a search for lower electronic states at each minimum and top. Structures, and every value that names no other method, are from r²SCAN+rVV10 on Γ alone, at its own lattice constant. The values of HSE06+rVV10, rev-vdW-DF2, RPBE are single points at those structures, and not their own minima or saddles. HSE06's rVV10 has our DFT code's own fitted damping. RPBE has no dispersion. Each value under energies includes the change that r²SCAN+rVV10 gave on a Γ-centred 3×3 k-mesh. The periodic cell is neutral, with one guest, and the sheet free-standing, with no substrate, metal film or field. Energies are static, with no zero-point or thermal terms, and with collinear spin and no spin–orbit coupling.", "search": "The learned potential PET-MAD-S 1.6 proposed the structures: it dropped the atom on up to ten spots of each face (or of one, where they're alike) and put it at 16 random places in the sheet, all within 2.6 Å of the defect's middle, and relaxed 13 ways through, of which 1 had its minima relaxed in DFT. The minima and tops given here were then relaxed in r²SCAN+rVV10, with every atom free and the cell fixed, the tops by a climbing elastic band. The atom was also dropped into the widest channel, and straight over the potential's best landing, in r²SCAN+rVV10 itself. The path is the lowest over all those hops, which may be joined through copies by symmetry. Hops that looked far lower than the highest weren't climbed. No path was tried on which the atom stays behind in place of one of the sheet's, so a lower route may exist. The landings and the path were chosen on the coarser k-mesh. In choosing the deepest minimum, two more within 0.15 eV of the lowest were also compared on the finer one.", "lab_check": "The barriers are unchecked, as we found no measured one for a metal's passage through a known opening. Against related measurements, mostly on supported sheets or bulk crystals, r²SCAN+rVV10 missed two of our marks. Taking a top under the free atom's energy plus 0.3 eV as passable, it gave 4 of 5 reported outcomes (3 of them inferred with DFT's help), but not the only one that was blocked, Au at bilayer silica. For K on graphene it gave a binding 46% (0.46 eV) stronger, and a height just over 7% lower, than those on graphite, against marks of 25% and 7%. It met our marks on 6 bond lengths in graphene's holes (1.2% off on average; 4 are EXAFS fits of N-doped carbon powders) and on adatoms' sites and magnetism (5 of 6 right, but not Co's site).", "known_errors": "The search can miss a lower path or minimum. A second one, with other random starts and twice the effort, moved 5 of 58 random cases' barriers by over 0.1 eV: one down by 0.4 eV (53%), and four up by 8 to 14%. Another learned potential led DFT to a barrier over 0.1 eV lower in 2 of 27 (by 4 to 5%), and to such a deeper minimum in 1 of 28 (by 7% of its binding). Cells about twice as large moved 10 barriers by 0.05 eV on average (1.5% of their mean, but 45% of the smallest), and their binding energies by up to 7%, though the cases that depend most on the k-mesh weren't among them. In 4 cases VASP, on the same structures, differed by up to 0.02 eV in the barrier (at most 8%) and up to 0.13 eV in the binding energy (29% of that one).", "definitions": "A minimum counts if the guest has pulled none of the sheet's atoms from its place and lies within 3.4 Å of the defect's axis, or else only where no other was found. A landing is the lowest such one that an atom dropped from that side relaxed into, which can lie within the sheet, or at which the proposed paths stopped at over 2.3 Å from the middle on that side, if the way from there has the same top. A barrier is the path's top over that landing, so it leaves out the energy to get away again afterwards. The binding energy is the free atom's and the empty sheet's, less that of the deepest minimum that counts, which needn't lie on the path. A height is over the sheet's middle plane, as that lies about the atom. The solid metal is bcc Fe.", "empty_sheet": {"cell": "Mo21O1Te41", "unstrained_lattice_constant_A": 3.54, "faces_are_alike": false, "widest_straight_channel_radius_to_the_nuclei_A": 1.92, "cell_moment_muB": {"r²SCAN+rVV10": 0.0, "HSE06+rVV10": 0.0, "rev-vdW-DF2": 0.0, "RPBE": 0.0}, "highest_filled_and_lowest_empty_level_from_the_upper_vacuum_eV": {"r²SCAN+rVV10": [-5.13, -4.0], "HSE06+rVV10": [-5.37, -3.89]}, "about": "This is the lowest form that was found from starts near the plain cut. One whose atoms have hopped to other sites could be lower.", "largest_move_as_the_opening_relaxed_A": 0.35}, "free_atom_moment_muB": {"r²SCAN+rVV10": 4.0, "HSE06+rVV10": 4.0, "rev-vdW-DF2": 4.0, "RPBE": 4.0}, "outcome": "A trap lies on the path, out of which the atom has to climb about 1.3 eV in r²SCAN+rVV10, more than the barrier from above. On the way from below the atom meets a trap, out of which it has to climb about 0.8 eV in r²SCAN+rVV10, more than the barrier from that side. A negative barrier means that those single points put the top's structure under the landing's, so that they show no barrier at that structure. In r²SCAN+rVV10 the cell's moment is 4 μB at the upper landing and 2 at the top, so the barrier assumes that the spin changes freely on the way.", "energies": {"barrier_from_above_eV": {"r²SCAN+rVV10": 0.78, "HSE06+rVV10": 1.25, "RPBE": 0.41}, "barrier_from_below_eV": {"r²SCAN+rVV10": 0.23, "HSE06+rVV10": 0.87, "rev-vdW-DF2": -0.26, "RPBE": 0.0}, "binding_energy_eV": {"r²SCAN+rVV10": 2.71, "HSE06+rVV10": 2.03, "rev-vdW-DF2": 2.91, "RPBE": 2.05}, "top_over_the_free_atom_eV": {"r²SCAN+rVV10": -1.4, "HSE06+rVV10": -0.44, "rev-vdW-DF2": -1.88, "RPBE": -0.99}, "top_over_the_deepest_minimum_eV": {"r²SCAN+rVV10": 1.31, "HSE06+rVV10": 1.59, "rev-vdW-DF2": 1.04, "RPBE": 1.06}, "deepest_minimum_over_the_solid_metal_eV": {"r²SCAN+rVV10": 2.18}, "top_over_the_solid_metal_eV": {"r²SCAN+rVV10": 3.48}, "deepest_minimum_over_an_adatom_on_the_perfect_sheet_eV": {"r²SCAN+rVV10": -1.17, "HSE06+rVV10": -0.9, "rev-vdW-DF2": -1.43, "RPBE": -1.07}, "top_over_an_adatom_on_the_perfect_sheet_eV": {"r²SCAN+rVV10": 0.14, "HSE06+rVV10": 0.69, "rev-vdW-DF2": -0.39, "RPBE": -0.01}}, "landing_from_above": {"height_A": 2.64, "nearest_neighbours_A": {"O": [1.97], "Te": [2.63, 2.64], "Mo": [2.66]}, "guest_hirshfeld_moment_muB": 3.55, "guest_bader_charge_e": 0.53, "largest_move_of_a_sheet_atom_A": 0.11, "cell_moment_muB": {"r²SCAN+rVV10": 4.0, "HSE06+rVV10": 4.0, "rev-vdW-DF2": 4.0, "RPBE": 4.0}, "highest_filled_and_lowest_empty_level_from_the_upper_vacuum_eV": {"r²SCAN+rVV10": [-4.31, -3.98], "HSE06+rVV10": [-4.45, -3.82]}}, "landing_from_below": {"height_A": -2.73, "nearest_neighbours_A": {"Te": [2.48, 2.48, 2.49], "Mo": [2.71]}, "guest_hirshfeld_moment_muB": 2.89, "guest_bader_charge_e": 0.45, "largest_move_of_a_sheet_atom_A": 0.44, "cell_moment_muB": {"r²SCAN+rVV10": 4.0, "HSE06+rVV10": 4.0, "rev-vdW-DF2": 2.0, "RPBE": 2.0}, "highest_filled_and_lowest_empty_level_from_the_upper_vacuum_eV": {"r²SCAN+rVV10": [-4.52, -4.04], "HSE06+rVV10": [-4.99, -3.92]}}, "deepest_minimum": {"height_A": 0.85, "nearest_neighbours_A": {"O": [1.86], "Mo": [2.29, 2.45, 2.74], "Te": [2.55, 2.65]}, "guest_hirshfeld_moment_muB": 2.51, "guest_bader_charge_e": 0.52, "sheet_bonds_opened": ["Mo–O from 2.06 to 3.30 Å"], "largest_move_of_a_sheet_atom_A": 0.65, "cell_moment_muB": {"r²SCAN+rVV10": 2.0, "HSE06+rVV10": 2.0, "rev-vdW-DF2": 2.0, "RPBE": 2.0}, "highest_filled_and_lowest_empty_level_from_the_upper_vacuum_eV": {"r²SCAN+rVV10": [-4.93, -4.23], "HSE06+rVV10": [-5.13, -4.11]}}, "top_of_the_path": {"height_A": -1.47, "nearest_neighbours_A": {"Mo": [2.12], "Te": [2.42, 2.44, 2.52]}, "guest_hirshfeld_moment_muB": 2.11, "guest_bader_charge_e": 0.24, "sheet_bonds_opened": ["Mo–Te from 2.73 to 4.13 Å", "Mo–Te from 2.73 to 3.24 Å"], "largest_move_of_a_sheet_atom_A": 0.72, "cell_moment_muB": {"r²SCAN+rVV10": 2.0, "HSE06+rVV10": 2.0, "rev-vdW-DF2": 0.0, "RPBE": 0.0}, "highest_filled_and_lowest_empty_level_from_the_upper_vacuum_eV": {"r²SCAN+rVV10": [-4.88, -4.47], "HSE06+rVV10": [-5.18, -4.27]}, "energy_of_bending_the_sheet_alone_eV": 3.31}, "path": {"about": "From above to below, in r²SCAN+rVV10, without the finer mesh. Energies count from the landing from above, and the images' include the smearing's entropy.", "steps": [{"minimum_eV": 0.0, "height_A": 2.64, "nearest_neighbours_A": {"O": [1.97], "Te": [2.63, 2.64], "Mo": [2.66]}}, {"hop": "climbed", "top_eV": 0.22, "images_height_A": [2.64, 2.36, 1.91, 1.41, 0.85], "images_eV": [0.0, 0.22, 0.02, -0.22, -0.56], "images_cell_moment_muB": [4.0, 4.0, 2.0, 2.0, 2.0]}, {"minimum_eV": -0.56, "height_A": 0.85, "nearest_neighbours_A": {"O": [1.86], "Mo": [2.29, 2.45, 2.74], "Te": [2.55, 2.65]}}, {"hop": "climbed", "top_eV": -0.24, "images_height_A": [0.85, 0.4, 0.4, -0.01, -0.42, -0.57], "images_eV": [-0.56, -0.24, -0.5, -0.37, -0.38, -0.46], "images_cell_moment_muB": [2.0, 2.0, 2.0, 2.0, 2.0, 2.0], "its_dips_relaxed": [{"minimum_eV": -0.51, "height_A": 0.47, "nearest_neighbours_A": {"O": [2.0], "Mo": [2.32, 2.32, 2.42], "Te": [2.54, 2.54]}}]}, {"minimum_eV": -0.46, "height_A": -0.57, "nearest_neighbours_A": {"Mo": [2.27, 2.45, 2.51], "Te": [2.5, 2.59, 2.6, 2.81]}}, {"hop": "climbed", "top_eV": 0.01, "images_height_A": [-0.57, -0.52, -0.67, -0.74, -0.69], "images_eV": [-0.46, -0.34, -0.17, 0.01, -0.17], "images_cell_moment_muB": [2.0, 2.0, 2.0, 0.0, 0.0]}, {"minimum_eV": -0.17, "height_A": -0.69, "nearest_neighbours_A": {"Mo": [2.16, 3.06], "Te": [2.46, 2.53, 2.55, 2.58]}}, {"hop": "climbed", "top_eV": 0.76, "images_height_A": [-0.69, -0.95, -1.47, -1.86, -2.73], "images_eV": [-0.17, 0.07, 0.76, 0.53, 0.52], "images_cell_moment_muB": [0.0, 0.0, 2.0, 2.0, 4.0]}, {"minimum_eV": 0.52, "height_A": -2.73, "nearest_neighbours_A": {"Te": [2.48, 2.48, 2.49], "Mo": [2.71]}}], "crosses_this_far_from_the_axis_A": 2.0}, "structures": {"about": "Cartesian positions in Å, from r²SCAN+rVV10, of the guest and of 24 of the sheet's atoms about its way.", "cell": [[15.928, 3.065, 0.0], [-10.619, 12.261, 0.0], [0.0, 0.0, 18.0]], "empty": ["Mo -1.58 0.92 -0.10", "O 0.00 0.00 0.85", "Te 0.00 0.00 -2.14", "Te -1.72 2.95 1.76", "Te -1.78 3.04 -1.80", "Mo 3.52 -2.03 -0.02", "Mo 1.58 0.91 -0.10", "Te 3.41 0.01 1.76", "Te 3.52 0.02 -1.80", "Mo 0.00 4.06 -0.02", "Te 1.72 2.94 1.76", "Te 1.78 3.03 -1.80", "Mo -1.74 -5.09 0.02", "Te -0.01 -6.12 1.84", "Te 0.00 -6.14 -1.77", "Mo -3.52 -2.03 -0.02", "Te -1.69 -2.96 1.76", "Te -1.75 -3.06 -1.80", "Te -3.40 0.02 1.76", "Te -3.52 0.02 -1.80", "Mo 1.74 -5.09 0.02", "Mo 0.00 -1.82 -0.10", "Te 1.69 -2.96 1.76", "Te 1.74 -3.06 -1.80"], "landing_from_above": ["Fe -0.01 -1.14 2.50", "Mo -1.61 0.94 -0.10", "O 0.00 0.06 0.94", "Te 0.00 0.00 -2.11", "Te -1.72 2.96 1.75", "Te -1.78 3.05 -1.81", "Mo 3.53 -2.02 -0.01", "Mo 1.61 0.93 -0.10", "Te 3.41 0.02 1.77", "Te 3.53 0.01 -1.81", "Mo 0.00 4.07 -0.03", "Te 1.72 2.95 1.75", "Te 1.78 3.04 -1.81", "Mo -1.73 -5.14 0.02", "Te -0.01 -6.15 1.86", "Te 0.00 -6.16 -1.78", "Mo -3.53 -2.02 0.00", "Te -1.75 -3.00 1.82", "Te -1.73 -3.07 -1.77", "Te -3.40 0.03 1.77", "Te -3.52 0.02 -1.81", "Mo 1.72 -5.14 0.02", "Mo 0.00 -1.79 -0.08", "Te 1.74 -2.99 1.82", "Te 1.72 -3.07 -1.77"], "landing_from_below": ["Fe -0.01 -2.02 -2.96", "Mo -1.60 0.98 -0.15", "O 0.00 0.08 0.76", "Te 0.00 0.38 -2.35", "Te -1.73 2.95 1.76", "Te -1.82 3.14 -1.79", "Mo 3.54 -2.00 -0.05", "Mo 1.60 0.97 -0.15", "Te 3.38 0.02 1.73", "Te 3.53 0.04 -1.83", "Mo -0.01 4.08 0.00", "Te 1.72 2.94 1.76", "Te 1.82 3.13 -1.79", "Mo -1.75 -5.26 0.04", "Te 0.00 -6.16 1.89", "Te 0.00 -6.22 -1.77", "Mo -3.54 -2.01 -0.06", "Te -1.63 -2.97 1.60", "Te -1.86 -3.22 -1.82", "Te -3.36 0.01 1.73", "Te -3.53 0.04 -1.83", "Mo 1.74 -5.25 0.04", "Mo -0.01 -1.67 -0.28", "Te 1.61 -2.96 1.60", "Te 1.84 -3.21 -1.81"], "deepest_minimum": ["Fe -1.39 -0.58 0.84", "Mo -2.05 1.36 -0.18", "O 0.43 -0.38 1.14", "Te -0.15 0.03 -1.80", "Te -1.83 3.15 1.79", "Te -1.80 3.27 -2.01", "Mo 3.56 -2.09 -0.02", "Mo 1.69 0.84 0.04", "Te 3.52 -0.07 1.82", "Te 3.50 -0.01 -1.78", "Mo -0.07 4.05 -0.02", "Te 1.67 2.93 1.78", "Te 1.72 2.94 -1.74", "Mo -1.75 -5.11 0.05", "Te 0.04 -6.14 1.80", "Te -0.02 -6.14 -1.77", "Mo -3.60 -2.02 0.10", "Te -1.63 -3.03 1.83", "Te -1.69 -3.01 -1.66", "Te -3.62 0.11 1.88", "Te -3.66 -0.03 -1.84", "Mo 1.80 -5.10 -0.02", "Mo 0.34 -2.10 -0.01", "Te 1.91 -3.14 1.87", "Te 1.87 -3.13 -1.92"], "top_of_the_path": ["Fe -0.18 -2.22 -1.53", "Mo -1.65 1.01 -0.13", "O -0.04 0.31 0.93", "Te 0.03 0.20 -2.18", "Te -1.74 2.99 1.74", "Te -1.79 3.13 -1.82", "Mo 3.57 -2.15 0.07", "Mo 1.56 1.16 -0.07", "Te 3.32 0.01 1.76", "Te 3.46 -0.01 -1.68", "Mo 0.01 4.10 -0.02", "Te 1.71 3.06 1.84", "Te 1.80 3.15 -1.85", "Mo -1.78 -5.12 -0.11", "Te -0.03 -6.10 1.75", "Te 0.02 -6.18 -1.82", "Mo -3.57 -2.04 -0.12", "Te -1.62 -2.94 1.59", "Te -2.24 -3.30 -2.22", "Te -3.40 -0.02 1.71", "Te -3.54 0.03 -1.85", "Mo 1.82 -5.21 -0.02", "Mo 0.44 -1.50 0.36", "Te 1.86 -3.20 1.89", "Te 2.02 -3.21 -1.89"]}, "run_times": ["relaxation with r²SCAN+rVV10 in our DFT code (3 atoms): 9 s on 8 vCPUs (AMD EPYC).", "starting structures, relaxed by the learned potential PET-MAD-S 1.6 (63 atoms): 37 s on 4 vCPUs (AMD EPYC).", "r²SCAN+rVV10 relaxations in our DFT code, with searches for lower electronic states, 17 runs (63 to 64 atoms): 151 to 3,096 s each on 16 vCPUs (AMD EPYC, Intel Xeon).", "a search for resting places and paths, by the learned potential PET-MAD-S 1.6 (64 atoms): 709 s on 8 vCPUs (AMD EPYC).", "r²SCAN+rVV10 climbing elastic band in our DFT code, with a search for lower electronic states at its top, 4 runs (64 atoms): 2,212 to 5,208 s each on 16 vCPUs (AMD EPYC, Intel Xeon).", "single points in our DFT code, with searches for lower electronic states, by r²SCAN+rVV10, rev-vdW-DF2, RPBE, 8 runs (1 to 64 atoms): 490 to 2,981 s each on 16 vCPUs (AMD EPYC, AMD EPYC 9755, Intel Xeon).", "HSE06+rVV10 single point in our DFT code, started from r²SCAN+rVV10's, with searches for lower electronic states, 4 runs (64 atoms): 121 to 150 s each on one H100.", "single points in our DFT code, with searches for lower electronic states, by r²SCAN+rVV10 (63 atoms): 636 s on 16 vCPUs (Intel Xeon).", "HSE06+rVV10 single point in our DFT code, started from r²SCAN+rVV10's, with searches for lower electronic states, 2 runs (1 to 63 atoms): 24 to 50 s each on one H200.", "r²SCAN+rVV10 relaxation of the solid metal in our DFT code (1 atoms): 13 s on 8 vCPUs (AMD EPYC)."]}